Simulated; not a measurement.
{"step": "WOCl2* → WOCl* + Cl*", "face": "tetragonal WSi₂(112)", "about": "Part of a network of reactions for the thermal atomic layer deposition of WSi2 on itself. The slab was cut from the crystal at rev-vdW-DF2's lattice (a = 3.226, c = 7.858 Å), and is 8.4 Å thick, with its lowest 57% of atoms held and Si outermost. In rev-vdW-DF2 it had the lowest surface energy of 19 endings of 9 low-index faces that aren't polar, each in its smallest cell, at chemical potentials midway between those of the film's equilibria with its two neighbouring solids. In rev-vdW-DF2's tests of this slab with Cl, CO and an adatom, a finer k-mesh than the energies' moved an energy of adsorption by up to 0.005 eV (0.3%), a wider cell (where the site was the same) by 0.04 eV (2.4%), and more held layers by 0.09 eV (5.5%), where the percentages are of those energies' mean size. Its outer atoms shift off their symmetric places, in patterns that lie within 0.02 eV a cell of one another. The film is taken to be this form of the crystal, though it may grow in another, or be amorphous.", "method": "Plane-wave PAW DFT in our DFT code. rev-vdW-DF2 made the structures and vibrations, from starts that learned potentials proposed, and r²SCAN+rVV10, optB88-vdW and RPBE are single points on those structures. optB88-vdW is close kin to rev-vdW-DF2, so their agreement shows little, and RPBE has no dispersion, so it binds large fragments too weakly. A star marks what is adsorbed. Each fragment is alone in its cell on a clean face, where a film that grows is crowded and rough. Energies are electronic, with no zero-point energy unless they say so. The slab is W24Si60, with its lowest 48 atoms held, in a cell of 1.24 nm² by 25 Å, with a dipole correction. Its k-mesh is 2×2 shifted for structures and 3×3 for energies, which are extrapolated from a Gaussian smearing of 0.2 eV. Each energy had a search for lower electronic states. rev-vdW-DF2's also tested for a magnet, and the other methods have spin only where it found one. Wavenumbers are with the slab held still, so by the reduced mass the stretch of a bond to one of its atoms is too low, by up to about half where that atom is much the lighter. Reactants and products are each at their lowest found, and apart, from runs that aren't among those timed here. Atoms count as bonded within 1.22 times the sum of their covalent radii plus 0.1 Å, and hollows of different stacking aren't told apart.", "search": "The learned potential PET-MAD began 18 scans and 40 guesses with the bonds half made, and refined the lowest, which it also tried at 24 other places. Another learned potential climbed from 32 copies of the lowest tops. DFT tried 4 of the lowest paths, and a lower one may exist. Moves between sites and conformers are taken to be faster than the step. One calculator jumped between all these structures, which is the likely cause of any warning on its trajectory's energy.", "known_errors": ["Against 15 barriers of small molecules on Ru, Rh, Ir and NiAl, derived from measurements (three are those of functionals that match molecular beams, one of them RPBE), the mean absolute error was 0.41 eV (46% of the mean size) in rev-vdW-DF2, 0.50 (55%) in r²SCAN+rVV10, 0.35 (39%) in optB88-vdW and 0.16 (18%) in RPBE. On average rev-vdW-DF2 put the 7 from the gas 0.56 eV (77%) too low, the 5 splittings on the surface 0.29 eV (31%) too low and the 3 recombinations 0.28 eV (22%) too high. In rev-vdW-DF2, 29 differences between them of over 0.2 eV (0.87 on average) were 58% off, and 86% had the right sign. So rev-vdW-DF2 missed our pass mark (0.2 eV and 25%, with differences under 50% off and 85% right in sign). RPBE met it. Trends between faces are barely tested. No measured case had a halogen, a precursor or a large ligand, or was on Mo or a silicide.", "In all 26 whole reactions that were checked against tabulated enthalpies (of metal halides, carbonyls and RuO₄), all four methods put the way from the gaseous precursor to the film too far uphill, by a mean 1.6 to 1.9 eV a molecule (47% to 57% of the mean size). Their spread doesn't show this error, and how it's shared among the steps is unknown.", "A random 162 steps were searched again on PET-MAD alone, about three times as hard and from another seed. In rev-vdW-DF2 its top was over 0.1 eV lower (about 14% of a typical barrier) in 24, and that much higher in 11. Only 10 of the lower ones were converged saddles that lead to the products, and those were at most 0.5 eV lower.", "As a test of the program alone, VASP made r²SCAN+rVV10 single points on the same structures for 1099 steps of smaller fragments without spin. Its barriers differed from our DFT code's by a mean 0.004 eV (0.6% of their mean size), and by at most 0.03."], "outcome": "The top is a saddle that was converged on DFT's forces, with a negative curvature along its mode. DFT relaxations from its two sides gave the structures before and after it. Those could stop at 0.05 eV/Å, so either may be a shelf and no true minimum.", "top_above_the_reactants_eV": {"rev-vdW-DF2": 0.1, "r²SCAN+rVV10": 0.1, "optB88-vdW": 0.07, "RPBE": 0.02, "range": "0.08 eV, of values near zero (0.03 eV without RPBE)"}, "reaction_energy_eV": {"rev-vdW-DF2": -1.01, "r²SCAN+rVV10": -1.03, "optB88-vdW": -1.03, "RPBE": -1.34, "range": "0.33 eV, 30% of their mean size (0.02 eV without RPBE)", "signs": "agree"}, "rates": {"about": "By transition-state theory, at kT/h over the highest in free energy of the top and the two sides, with no tunnelling, diffusion or count of equivalent paths. Where two fragments meet, a constant is per site, and is to be multiplied by both coverages. The adsorbate's atoms vibrate harmonically on a rigid slab, with imaginary modes and those under 50 cm⁻¹ raised to that, which understates the entropy of what is loosely bound.", "°C": [200, 300, 400], "forward": {"rev-vdW-DF2_zero_point_change_to_the_top_eV": -0.01, "rev-vdW-DF2_prefactor_over_the_top_at_300_°C_per_s": "4.4e+12", "log10_rate_constant_per_s": {"rev-vdW-DF2": [11.6, 11.8, 12.0], "r²SCAN+rVV10": [11.6, 11.8, 12.0], "optB88-vdW": [12.0, 12.1, 12.2], "RPBE": [12.5, 12.6, 12.6], "range": [0.9, 0.8, 0.6], "range_without_RPBE": [0.4, 0.3, 0.2]}}, "backward": {"rev-vdW-DF2_zero_point_change_to_the_top_eV": -0.01, "rev-vdW-DF2_prefactor_over_the_top_at_300_°C_per_s": "2.0e+12", "log10_rate_constant_per_s": {"rev-vdW-DF2": [0.6, 2.6, 4.1], "r²SCAN+rVV10": [0.3, 2.4, 3.9], "optB88-vdW": [0.6, 2.7, 4.1], "RPBE": [-2.0, 0.5, 2.3], "range": [2.6, 2.2, 1.8], "range_without_RPBE": [0.3, 0.3, 0.2]}}}, "in_rev-vdW-DF2": {"apart": {"WOCl2*": "W to 4 Si and 2 W; Cl to 1 Si; O to 1 Si and 1 W", "WOCl*": "W to 5 Si and 2 W; O to 1 Si", "Cl*": "Cl to 1 Si"}, "along_the_path": {"before": {"eV_against_the_top_on_the_structures_mesh": -0.11, "parting_W1–Cl3_Å": 2.56, "bonded": "W to 4 Si and 2 W; Cl to 1 Si; O to 1 Si and 1 W"}, "top": {"eV_against_the_top_on_the_structures_mesh": 0.0, "parting_W1–Cl3_Å": 3.07, "bonded": "W to 4 Si and 2 W; Cl to 1 Si; O to 1 Si and 1 W"}, "after": {"eV_against_the_top_on_the_structures_mesh": -0.81, "parting_W1–Cl3_Å": 3.85, "bonded": "W to 5 Si and 2 W; Cl to 1 Si; O to 1 Si"}}, "at_the_top": {"bonds_to_the_slab_Å": {"W1–Si(s)": [2.45, 2.52, 2.53, 2.66], "W1–W(s)": [3.07, 3.13], "Cl3–Si(s)": [2.16], "O4–Si(s)": [1.67], "O4–W(s)": [2.34]}, "own_bonds_Å": {"W1–Cl2": 2.33, "W1–O4": 2.08}, "bader_charge_e": -1.75, "bader_charges_e": {"W1": 0.83, "Cl2": -0.53, "Cl3": -0.69, "O4": -1.37}, "work_function_eV": {"clean": 4.63, "with_it": 5.04}, "d_band_centre_of_the_bonded_atoms_when_clean_eV": -0.31, "largest_move_of_a_slab_atom_Å": 0.36, "wavenumbers_cm-1": "68i 52 70 98 124 133 156 231 283 333 381 645", "structure_Å": "W1 0.00 0.00 0.70; Cl2 0.95 0.91 2.62; Cl3 -2.55 0.65 2.27; O4 1.33 -1.59 0.84; Si(s) -0.09 -0.19 -1.82; W(s) 2.36 -0.90 -1.15; W(s) -0.86 2.25 -1.20; Si(s) -1.63 -1.76 -0.43; Si(s) 1.57 1.49 -0.44; Si(s) -2.38 0.61 0.12; Si(s) 1.07 -2.94 -0.11"}}, "run_times": ["a search for a fragment's poses with the learned potential PET-MAD (88 atoms): 574 s on 16 vCPUs (AMD EPYC).", "a search for a step's saddles with the learned potential PET-MAD (88 atoms): 958 s on 16 vCPUs (AMD EPYC).", "rev-vdW-DF2 search for a saddle and its ends in our DFT code, with the learned potential PET-MAD choosing the steps, 2 runs (88 atoms): 455 to 1,295 s each on 16 vCPUs (AMD EPYC).", "rev-vdW-DF2 relaxation of a slab in our DFT code (84 atoms): 26 s on 16 vCPUs (AMD EPYC).", "rev-vdW-DF2 single point on a slab in our DFT code, with a search for lower electronic states, 3 runs (84 to 88 atoms): 16 to 250 s each on 16 vCPUs (AMD EPYC).", "r²SCAN+rVV10 single point on a slab in our DFT code, with a search for lower electronic states, 2 runs (84 to 88 atoms): 82 to 148 s each on 16 vCPUs (AMD EPYC).", "optB88-vdW single point on a slab in our DFT code, with a search for lower electronic states, 2 runs (84 to 88 atoms): 29 to 62 s each on 16 vCPUs (AMD EPYC).", "RPBE single point on a slab in our DFT code, with a search for lower electronic states, 2 runs (84 to 88 atoms): 19 to 38 s each on 16 vCPUs (AMD EPYC).", "searches for saddles and their ends with a learned potential, and not DFT (88 atoms): 22 s on one shared H100.", "rev-vdW-DF2 force constants of an adsorbate by finite differences in our DFT code (88 atoms): 397 s on 16 vCPUs (AMD EPYC)."]}